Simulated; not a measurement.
{"formula": "ZrRh3Si2", "space_group": "C2/m", "property": "plasma frequency and Fermi velocity", "method": {"name": "r²SCAN", "program": "The DFT code and BoltzTraP2 26.3.1", "known_error": "In our tests on 28 metals, its plasma frequencies missed the measured ones by 13% in the median and were mostly too high, most of all in the magnets Fe and FeSn, at 1.7 and 2.6 times the measured."}, "notes": ["BoltzTraP2 interpolated the bands from 1677 irreducible k-points. The sums over the Fermi surface are at 300 K, without spin–orbit coupling. The plasma frequency is Drude's, unscreened. All electrons are taken to have one mean free path λ, which isn't calculated. Correlations that make electrons heavier are left out."], "values": {"plasma_frequency_eV": 2.62, "rms_fermi_velocity_1e5_m_per_s": 2.85, "resistivity_times_mean_free_path_1e-16_ohm_m2": 22.2, "lowest_plasma_frequency_eV": 1.8, "highest_plasma_frequency_eV": 3.04, "resistivity_times_mean_free_path_along_best_axis_1e-16_ohm_m2": 16.7, "resistivity_times_mean_free_path_along_worst_axis_1e-16_ohm_m2": 46.4}, "structure": {"cell": {"a": 15.642, "b": 3.843, "c": 9.537, "beta": 108.75}, "sites": [["Zr", "2a", 0, 0, 0], ["Zr", "4i", 0.1571, 0, 0.6867], ["Rh", "2d", 0, 0.5, 0.5], ["Rh", "4i", 0.0382, 0, 0.3249], ["Rh", "4i", 0.2192, 0, 0.3896], ["Rh", "4i", 0.3213, 0, 0.0413], ["Rh", "4i", 0.383, 0, 0.8064], ["Si", "4i", 0.1963, 0, 0.1292], ["Si", "4i", 0.363, 0, 0.5514], ["Si", "4i", 0.4588, 0, 0.2208]], "relaxed_in": "r²SCAN", "starting_structure": "a calculated one from the Alexandria database"}, "ground_state": {"method": "r²SCAN", "program": "dft", "energy_above_hull_meV_per_atom": 54, "magnetic_order": "none"}, "notes_on_the_results": {"notes": ["The plasma frequency is 3.04 eV along b, 2.84 at 7° from the normal to the bc plane and 1.80 at 7° from c, with a root mean square of 2.62. On their own k-mesh, these sums have 0.49 states per eV and atom at the Fermi level.", "The resistivity times λ is 16.7 × 10⁻¹⁶ Ω m² along b, 18.6 at 7° from the normal to the bc plane and 46.4 at 7° from c, with a harmonic mean of 22.2."]}, "run_times": {"this_property": ["r²SCAN single point with band energies, 8 runs (18 atoms, 180 k-points): from 23 s (bands at 86 k-points) to 68 s (bands at 839 k-points) on 16 vCPUs, summing to 5.7 min.", "BoltzTraP2, band interpolation and Boltzmann transport, 4 runs (18 atoms, 7 bands): from 2 s (86 irreducible k-points) to 12 s (1,677 irreducible k-points) on 4 vCPUs (AMD EPYC), summing to 20 s.", "Together these used 92 vCPU-minutes."]}}